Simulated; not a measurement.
{"material": "amorphous Si₇₃P₁₆B₁₁ oxide", "nominal_atomic_percent": {"B": 3.64, "O": 66.94, "P": 5.29, "Si": 24.13}, "how_its_cells_were_made": "The learned potential PET-MAD-S 1.6 cooled 6 melts of about 100 atoms (starting temperature 4500 K) at 120 K/ps, with its pressure corrected to DFT's, to 45% of their starting temperature, and then to 300 K in a few ps. VASP, in r²SCAN+rVV10 without spin, then relaxed each glass's atoms and volume at 0 K. Springs kept the hot anions from pairing. So fast a quench leaves more disorder than a real glass has, and the composition may really crystallise or unmix.", "cell": "Number 2 of 6. One cell's values scatter about the glass's.", "atoms_in_the_cell": {"B": 4, "O": 69, "P": 6, "Si": 24}, "structure": {"method": "A learned potential's quench, last relaxed in r²SCAN+rVV10 by our DFT code.", "cubic_cell_side_angstrom": 11.5, "positions_angstrom": {"B": [[6.8, 0.08, 1.92], [10.26, 5.16, 7.4], [9.27, 7.07, 8.72], [5.95, 3.22, 5.09]], "O": [[5.64, 9.61, 4.64], [1.74, 3.38, 0.2], [2.83, 3.92, 4.29], [5.84, 10.35, 9.7], [2.82, 0.12, 6.19], [9.82, 1.26, 9.84], [2.16, 1.43, 8.19], [1.75, 3.68, 9.1], [5.23, 9.0, 2.18], [1.92, 9.67, 4.99], [0.07, 10.57, 6.54], [9.93, 4.06, 6.63], [8.17, 2.42, 7.8], [5.34, 6.77, 0.5], [9.56, 2.28, 0.75], [6.23, 8.58, 6.94], [8.24, 1.91, 5.51], [4.13, 2.42, 11.07], [6.58, 6.01, 7.28], [3.21, 1.26, 4.18], [0.73, 8.04, 6.78], [6.66, 11.04, 0.68], [9.31, 5.86, 8.06], [3.63, 10.47, 3.53], [6.01, 1.46, 9.52], [2.04, 5.95, 5.91], [1.01, 0.23, 4.01], [3.55, 2.82, 2.06], [5.88, 11.35, 2.92], [8.1, 8.6, 5.01], [8.26, 10.67, 10.12], [5.77, 7.35, 9.38], [10.4, 8.66, 0.46], [8.15, 7.83, 8.53], [7.83, 0.91, 2.26], [6.74, 4.35, 5.2], [4.25, 0.17, 8.14], [10.49, 0.97, 2.85], [8.46, 3.65, 10.32], [0.15, 10.31, 2.19], [0.06, 5.54, 7.46], [10.26, 7.53, 9.53], [0.98, 5.66, 10.6], [6.91, 3.91, 0.84], [9.6, 11.12, 0.85], [7.48, 5.9, 10.78], [4.46, 5.11, 6.06], [1.02, 8.29, 10.4], [10.97, 3.52, 10.35], [2.15, 6.7, 8.5], [9.25, 9.44, 2.82], [3.23, 7.03, 10.88], [6.7, 0.22, 7.37], [7.12, 8.57, 11.26], [2.09, 10.38, 8.37], [1.22, 1.03, 1.56], [3.89, 4.83, 0.26], [6.05, 4.05, 9.95], [2.49, 3.48, 6.76], [5.81, 2.38, 6.2], [3.2, 6.61, 1.94], [6.05, 6.95, 4.9], [10.54, 1.5, 6.55], [9.37, 11.1, 7.83], [10.82, 8.76, 4.79], [10.79, 10.2, 9.84], [5.24, 2.99, 3.98], [9.36, 10.88, 5.18], [4.11, 3.05, 8.55]], "P": [[2.64, 2.9, 8.15], [5.06, 10.01, 3.21], [0.44, 0.33, 2.58], [7.22, 4.35, 10.99], [3.85, 6.35, 0.66], [2.78, 11.46, 7.7]], "Si": [[5.11, 2.74, 9.85], [9.68, 2.62, 10.69], [9.32, 2.58, 6.61], [7.15, 1.66, 6.74], [6.41, 7.18, 10.86], [10.96, 8.7, 10.41], [9.59, 11.2, 9.43], [1.24, 6.59, 7.16], [1.83, 6.95, 10.07], [5.75, 0.09, 8.68], [2.54, 11.23, 4.56], [9.33, 1.0, 1.68], [2.97, 4.67, 5.68], [3.3, 3.35, 0.61], [6.96, 10.14, 10.88], [10.21, 11.4, 6.48], [9.38, 9.42, 4.45], [6.52, 8.45, 5.33], [3.68, 2.66, 3.65], [10.22, 9.8, 1.58], [0.95, 4.07, 10.51], [6.66, 7.44, 8.02], [5.98, 5.63, 5.83], [0.58, 9.26, 5.72]]}}, "density": {"method": "The volume that VASP's r²SCAN+rVV10 gave after the learned potential's quench.", "known_error": "It was 4% from the measured density (root mean square) in 45 oxide glasses and dense films.", "g_per_cm3": 2.19}, "thermal_conductivity": {"method": "Calculated by the harmonic theory of Allen and Feldman, in r²SCAN+rVV10 without spin, by our plane-wave PAW DFT code. That relaxed the cell's atoms again at its volume, to 0.003 eV/Å, and found its force constants by perturbation theory, at 500 eV and Γ. They were interpolated to 4×4×4 wavevectors, with the long-ranged forces of the Born charges. A mode's diffusivity sums its couplings to the others by the heat flux, and we gave that sum's delta function a Gaussian's standard deviation of 1.5 meV, which is four spacings of the lower half of the modes. The modes have Bose–Einstein statistics, and the structure is frozen at every temperature. Anharmonicity, the long free paths of sound waves, any electrons' heat and a film's interfaces are left out.", "known_error": "It usually reads low, and it failed its check on films. For about 55 bulk oxide glasses at room temperature, it gave a median 0.8 of the measured value, and 0.65 to 1.1 for eight in ten. About a quarter of those were measured as diffusivities, which we multiplied by our own heat capacities. For 19 oxide and nitride films the median was 0.8 too, but that range was 0.5 to 1.6, and it predicted the changes between one laboratory's films no better than assuming none. In–Zn and In–Ga–Zn oxides read 0.45 to 0.75, and no oxide of Hf or Zr could be checked. Other temperatures are nearly unchecked, and the cold values can be much lower still, as Si₃N₄'s was at 100 K.", "at_300_k_w_per_m_k": 0.788, "along_x_y_and_z_at_300_k_w_per_m_k": [0.825, 0.79, 0.75], "by_temperature_w_per_m_k": {"100 K": 0.395, "150 K": 0.544, "200 K": 0.651, "250 K": 0.729, "300 K": 0.788, "400 K": 0.872, "500 K": 0.925, "600 K": 0.961}}, "dielectric_response": {"method": "Perturbation theory in r²SCAN+rVV10 by our DFT code, on a shifted 2×2×2 mesh, with the ions' part from the harmonic modes at Γ. One soft mode can dominate that part in a cell.", "known_error": "These weren't themselves checked against measurements. In 356 oxide cells both constants were a median 2% above those of a method in VASP, whose static constant erred by about 25% against measured oxides. That one was 1.6 to 1.8 times too high for five of nine films with much La or Zr, and only 0.4 to 0.6 of the four highest measured constants, those of Nb₂O₅, SrTa₂O₆, LaLuO₃ and a bismuth borate.", "electronic_dielectric_constant": 2.14, "static_dielectric_constant": 3.83, "mean_born_charges_e": {"B": 2.29, "O": -1.56, "P": 3.4, "Si": 3.25}}, "run_times": ["r²SCAN+rVV10 relaxation, perturbation theory with a field and Allen–Feldman sums in our DFT code (103 atoms): 1,524 s on 16 vCPUs (AMD EPYC)."]}